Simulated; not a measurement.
{"material": "amorphous P₂O₅ on monolayer MoS₂", "family": "amorphous insulators on monolayer channels", "design": {"channel": "MoS2", "host": "P", "guest": null, "share": 0.2, "nitrogen": 0}, "what": "one periodic stack of amorphous P₂O₅ and monolayer MoS₂, with two interfaces", "formula": "Mo12H8O89P34S24", "method": "A stack is periodic, with one perfect trigonal prismatic sheet of 12 formula units between the two faces of a film of the insulator. The film was melted and quenched alone by the learned potential PET-MAD, with every mass set to 25 u, and four hydrogens on each face, which extra anions balance (two H₂O in an oxide). Restraints kept it within 21 Å, the anions apart, and each hydrogen on an anion near its face. That potential, with D3's dispersion, laid the sheet on the film and set the stack's height. Then r²SCAN+rVV10 relaxed its atoms for up to about eight steps at Γ, and r²SCAN at one other k-point lined up the sheet and the film's middle by the potentials at their atoms. The insulator's edges are medians over 6 cells of the glass alone, which PET-MAD quenched and r²SCAN relaxed. They are from PBE0 with 1/ε∞ of exact exchange, in one snapshot of PET-MAD's zero-point and 300 K vibrations. The sheet is cut from the 2H crystal, as r²SCAN+rVV10 relaxes that. Its edges are the free sheet's in HSE06, each moved as spin–orbit coupling moves r²SCAN's. The code is our DFT code, but for the crystal, the spin–orbit shifts and the glass's ε∞, which are VASP's.", "check_against_measurements": {"summary": "This method failed its check, against 20 barriers for holes by photoemission on MoS₂ and WS₂ of one or more layers. A change of insulator was 1.31 eV off (root mean square), where 0.5 was allowed and predicting no change gives 1.28. The values were 1.0 eV off, and the worst, one each of TiO₂ and ZnO, 2.5 eV. Three changes of channel on silica were 0.95 eV off, against 0.57. Six conduction edges by internal photoemission were from 0.4 eV too low to 1.4 eV too high. These figures are from before hydrogen was tethered to the anions in the melt. The channel's gap, which the barrier for electrons subtracts, is unchecked, as are the density, the permittivity and the bonds.", "properties": {}}, "caveats": ["The barriers rest on the dipoles of the film's faces, which the potential and the assumed amount of hydrogen set, and the standard errors leave that out. The potential feels no long-range field, and nothing keeps a film unpolarised. So a stack's barriers are for the film's middle, between faces whose own can differ by 2 eV. An insulator that is grown on a sheet may meet it quite differently, and its screening of the sheet's gap isn't included.", "A stack has a gap if r²SCAN gives it over 0.3 eV at its one k-point. The others are averaged in, and the mean is unsound if they are the majority.", "By our own rule, a cell is partly crystallised if its cations' strongest Bragg peak is over half a perfect crystal's. Glassy ones have 0.15 to 0.4 of it, and some lie between.", "The hybrid's gaps of these glasses can miss those of real films by about 2 eV either way. Silica's is 9.9 eV against a measured 8.9 (Afanas'ev and Stesmans, 2000).", "The quick quench leaves defects in some films, such as molecules of water, or silicon with under four anions."], "this_stack": {"electron_barrier_ev": 5.203, "hole_barrier_ev": 1.617, "r2scan_gap_at_one_k_point_ev": 0.034}, "mean_of_all_stacks": {"electron_barrier_ev": 2.733, "hole_barrier_ev": 4.087, "percent_with_a_gap": 68.75}, "partly_crystallised": false, "strongest_bragg_peak_of_the_cations": 0.248, "closest_pair_across_without_hydrogen": {"atoms": "S–O", "angstrom": 3.04}, "hydrogens_on_no_anion": 0, "oxygens_with_two_or_more_hydrogens": 1, "quench_ps": 15.0, "structure_from_learned_potential": {"lattice_angstrom": [[11.0, 0.0, 0.0], [-5.5, 9.526, 0.0], [0.0, 0.0, 29.148]], "sites_fractional": [["Mo", 0.1877, 0.681, 0.051], ["S", 0.8538, 0.3465, 0.9973], ["S", 0.8537, 0.3483, 0.1034], ["Mo", 0.3532, 0.0142, 0.0505], ["S", 0.0225, 0.6807, 0.9969], ["S", 0.0186, 0.6808, 0.103], ["Mo", 0.1864, 0.1801, 0.0505], ["S", 0.8542, 0.8491, 0.9965], ["S", 0.8534, 0.8474, 0.1032], ["Mo", 0.3546, 0.5136, 0.0508], ["S", 0.0207, 0.181, 0.9971], ["S", 0.0199, 0.1801, 0.1039], ["Mo", 0.5206, 0.848, 0.0502], ["S", 0.1894, 0.5149, 0.9982], ["S", 0.188, 0.5141, 0.1042], ["Mo", 0.5201, 0.347, 0.0501], ["S", 0.1872, 0.0152, 0.997], ["S", 0.1861, 0.0136, 0.1038], ["Mo", 0.6875, 0.6812, 0.0494], ["S", 0.353, 0.3468, 0.9972], ["S", 0.3536, 0.3463, 0.1038], ["Mo", 0.8538, 0.0144, 0.0502], ["S", 0.5197, 0.6807, 0.9966], ["S", 0.5222, 0.6823, 0.103], ["Mo", 0.6867, 0.1804, 0.0504], ["S", 0.3531, 0.8473, 0.9973], ["S", 0.3546, 0.8483, 0.1039], ["Mo", 0.8538, 0.5141, 0.0497], ["S", 0.52, 0.1801, 0.997], ["S", 0.5205, 0.1815, 0.1038], ["Mo", 0.0205, 0.8479, 0.0498], ["S", 0.6869, 0.5136, 0.9963], ["S", 0.6874, 0.5152, 0.1029], ["Mo", 0.021, 0.3471, 0.0507], ["S", 0.6872, 0.0145, 0.9968], ["S", 0.6873, 0.0143, 0.1037], ["O", 0.3418, 0.3605, 0.6753], ["O", 0.506, 0.0832, 0.3613], ["O", 0.0765, 0.4023, 0.2825], ["P", 0.0926, 0.6587, 0.2224], ["O", 0.6367, 0.2465, 0.422], ["O", 0.1692, 0.5121, 0.7407], ["P", 0.4846, 0.6872, 0.3192], ["P", 0.0062, 0.5687, 0.383], ["P", 0.4172, 0.2597, 0.8456], ["O", 0.4151, 0.2282, 0.7327], ["O", 0.5189, 0.5409, 0.1955], ["P", 0.7495, 0.2179, 0.8435], ["O", 0.3175, 0.5925, 0.3161], ["O", 0.617, 0.5642, 0.6313], ["O", 0.7984, 0.6479, 0.3123], ["P", 0.872, 0.487, 0.706], ["O", 0.0486, 0.2428, 0.8758], ["P", 0.6739, 0.5872, 0.6768], ["P", 0.4818, 0.0488, 0.2421], ["O", 0.3456, 0.1974, 0.6126], ["O", 0.7067, 0.842, 0.3967], ["O", 0.8104, 0.5773, 0.6847], ["O", 0.7988, 0.3027, 0.211], ["O", 0.4633, 0.989, 0.4453], ["O", 0.3122, 0.337, 0.3146], ["O", 0.2685, 0.9477, 0.9048], ["O", 0.1001, 0.7929, 0.842], ["O", 0.7564, 0.3289, 0.8075], ["O", 0.3921, 0.1193, 0.8194], ["O", 0.8819, 0.7353, 0.4702], ["P", 0.022, 0.8044, 0.4398], ["O", 0.875, 0.7795, 0.8231], ["O", 0.7625, 0.979, 0.4731], ["O", 0.7945, 0.2733, 0.8899], ["O", 0.1909, 0.3141, 0.6078], ["O", 0.5507, 0.3866, 0.8372], ["O", 0.2489, 0.8739, 0.3561], ["P", 0.7066, 0.3477, 0.2373], ["P", 0.5831, 0.6881, 0.4092], ["O", 0.9766, 0.6671, 0.2534], ["O", 0.7148, 0.8724, 0.853], ["O", 0.0264, 0.5324, 0.1931], ["P", 0.2125, 0.5239, 0.275], ["O", 0.7774, 0.8762, 0.7684], ["O", 0.8919, 0.5443, 0.7598], ["O", 0.0065, 0.9128, 0.4082], ["P", 0.7293, 0.6003, 0.4703], ["P", 0.7683, 0.9893, 0.4237], ["O", 0.2043, 0.6607, 0.2572], ["O", 0.4089, 0.973, 0.2875], ["O", 0.1299, 0.5643, 0.3961], ["O", 0.9702, 0.8367, 0.7332], ["P", 0.0462, 0.3125, 0.6198], ["O", 0.3575, 0.883, 0.8336], ["O", 0.375, 0.0299, 0.2074], ["O", 0.1494, 0.8486, 0.4651], ["O", 0.7214, 0.7392, 0.6979], ["O", 0.1631, 0.797, 0.1964], ["O", 0.3988, 0.2785, 0.391], ["O", 0.0502, 0.4541, 0.9106], ["O", 0.0016, 0.3765, 0.5859], ["O", 0.6921, 0.062, 0.3983], ["O", 0.304, 0.5093, 0.235], ["O", 0.8661, 0.3152, 0.4663], ["O", 0.3472, 0.4133, 0.7556], ["O", 0.5705, 0.4914, 0.717], ["O", 0.921, 0.7403, 0.9071], ["P", 0.46, 0.0269, 0.8088], ["O", 0.9669, 0.0313, 0.8234], ["O", 0.5313, 0.6231, 0.3584], ["O", 0.94, 0.1447, 0.6262], ["O", 0.9158, 0.0735, 0.3989], ["O", 0.9765, 0.6848, 0.4017], ["O", 0.2607, 0.6121, 0.6582], ["O", 0.3831, 0.2101, 0.8961], ["O", 0.222, 0.6976, 0.8921], ["O", 0.5338, 0.8362, 0.3216], ["P", 0.5619, 0.0819, 0.4118], ["O", 0.5349, 0.6378, 0.2748], ["O", 0.1247, 0.1421, 0.4553], ["P", 0.418, 0.3569, 0.7206], ["P", 0.4667, 0.618, 0.2255], ["P", 0.2629, 0.3908, 0.8023], ["O", 0.8887, 0.9973, 0.6965], ["P", 0.8993, 0.4783, 0.8056], ["P", 0.8208, 0.8873, 0.8205], ["P", 0.9955, 0.1865, 0.8298], ["O", 0.0937, 0.2657, 0.7889], ["O", 0.4745, 0.6765, 0.4395], ["P", 0.7866, 0.3611, 0.4394], ["P", 0.0617, 0.0797, 0.412], ["O", 0.8428, 0.1631, 0.8187], ["O", 0.4963, 0.0137, 0.7624], ["O", 0.02, 0.4654, 0.8183], ["O", 0.3236, 0.1174, 0.3213], ["O", 0.5961, 0.0936, 0.8432], ["O", 0.646, 0.5891, 0.5097], ["O", 0.938, 0.9089, 0.6219], ["P", 0.881, 0.5874, 0.2964], ["P", 0.9434, 0.7238, 0.859], ["O", 0.2859, 0.2647, 0.8262], ["P", 0.3075, 0.2414, 0.3507], ["P", 0.3582, 0.0031, 0.336], ["P", 0.2623, 0.2445, 0.6363], ["P", 0.1518, 0.5251, 0.6911], ["O", 0.7845, 0.3358, 0.7045], ["P", 0.8534, 0.8584, 0.7234], ["O", 0.4842, 0.7488, 0.2053], ["O", 0.0213, 0.5628, 0.686], ["P", 0.2399, 0.8307, 0.8733], ["O", 0.668, 0.6099, 0.4209], ["O", 0.5807, 0.2084, 0.2572], ["O", 0.7913, 0.4249, 0.2822], ["O", 0.7565, 0.4733, 0.4623], ["O", 0.1402, 0.1383, 0.3655], ["P", 0.9729, 0.0336, 0.6481], ["O", 0.8689, 0.565, 0.8432], ["O", 0.064, 0.3608, 0.6713], ["O", 0.9934, 0.5852, 0.3288], ["O", 0.856, 0.4324, 0.391], ["O", 0.1309, 0.126, 0.6654], ["O", 0.6602, 0.4324, 0.2117], ["O", 0.5865, 0.0026, 0.228], ["H", 0.5721, 0.4909, 0.2068], ["H", 0.8942, 0.3861, 0.2034], ["H", 0.5466, 0.8997, 0.2197], ["H", 0.2524, 0.8944, 0.2044], ["H", 0.1191, 0.5581, 0.899], ["H", 0.9497, 0.4134, 0.9022], ["H", 0.07, 0.3821, 0.8961], ["H", 0.3325, 0.1038, 0.9001]]}, "structure_after_r2scan": {"lattice_angstrom": [[11.0, 0.0, 0.0], [-5.5, 9.526, 0.0], [0.0, 0.0, 29.148]], "sites_fractional": [["Mo", 0.2261, 0.7187, 0.0492], ["S", 0.8924, 0.385, 0.996], ["S", 0.8923, 0.3858, 0.1018], ["Mo", 0.3928, 0.0519, 0.049], ["S", 0.0603, 0.7188, 0.9954], ["S", 0.0579, 0.7183, 0.1016], ["Mo", 0.226, 0.2182, 0.0492], ["S", 0.8927, 0.8862, 0.9954], ["S", 0.8926, 0.8848, 0.1021], ["Mo", 0.3931, 0.552, 0.0493], ["S", 0.0594, 0.2188, 0.9959], ["S", 0.0593, 0.2185, 0.1026], ["Mo", 0.5592, 0.8852, 0.049], ["S", 0.2269, 0.5522, 0.9963], ["S", 0.2266, 0.5524, 0.1029], ["Mo", 0.5594, 0.3851, 0.049], ["S", 0.2263, 0.0526, 0.9958], ["S", 0.2256, 0.051, 0.1024], ["Mo", 0.726, 0.7187, 0.0485], ["S", 0.3925, 0.3851, 0.9957], ["S", 0.3928, 0.3845, 0.1024], ["Mo", 0.8925, 0.052, 0.0491], ["S", 0.5587, 0.7185, 0.9954], ["S", 0.5605, 0.7193, 0.1019], ["Mo", 0.7256, 0.2182, 0.049], ["S", 0.3927, 0.885, 0.9957], ["S", 0.3929, 0.8854, 0.1025], ["Mo", 0.8924, 0.5525, 0.0485], ["S", 0.5593, 0.2183, 0.9955], ["S", 0.5594, 0.2186, 0.1025], ["Mo", 0.0593, 0.8852, 0.0485], ["S", 0.7252, 0.5514, 0.9952], ["S", 0.7261, 0.5525, 0.102], ["Mo", 0.0598, 0.3856, 0.0493], ["S", 0.7259, 0.0516, 0.9957], ["S", 0.7258, 0.0519, 0.1026], ["O", 0.3065, 0.3239, 0.6704], ["O", 0.5164, 0.1019, 0.3596], ["O", 0.0805, 0.4182, 0.2847], ["P", 0.1021, 0.6764, 0.2227], ["O", 0.6403, 0.262, 0.4214], ["O", 0.166, 0.5133, 0.7489], ["P", 0.489, 0.7042, 0.3205], ["P", 0.0102, 0.5849, 0.3825], ["P", 0.3883, 0.2184, 0.8408], ["O", 0.3764, 0.1868, 0.7269], ["O", 0.5229, 0.5565, 0.197], ["P", 0.7252, 0.1758, 0.85], ["O", 0.3221, 0.6075, 0.3177], ["O", 0.5889, 0.4987, 0.6289], ["O", 0.8012, 0.6617, 0.3103], ["P", 0.8408, 0.4449, 0.7146], ["O", 0.0192, 0.1818, 0.8728], ["P", 0.6395, 0.5347, 0.6751], ["P", 0.4979, 0.0629, 0.2417], ["O", 0.2897, 0.1741, 0.5996], ["O", 0.7164, 0.8625, 0.3944], ["O", 0.7686, 0.5172, 0.6891], ["O", 0.8068, 0.321, 0.2084], ["O", 0.4734, 0.0007, 0.4425], ["O", 0.309, 0.3499, 0.3142], ["O", 0.2444, 0.9138, 0.9049], ["O", 0.0761, 0.7577, 0.8426], ["O", 0.7229, 0.2908, 0.8178], ["O", 0.376, 0.0806, 0.8164], ["O", 0.8898, 0.7488, 0.4717], ["P", 0.0284, 0.8196, 0.441], ["O", 0.8499, 0.7365, 0.8217], ["O", 0.7747, 0.997, 0.4707], ["O", 0.7831, 0.227, 0.8958], ["O", 0.1367, 0.29, 0.6104], ["O", 0.5148, 0.352, 0.8316], ["O", 0.2551, 0.8986, 0.3556], ["P", 0.7151, 0.3633, 0.2361], ["P", 0.5933, 0.7107, 0.4097], ["O", 0.9843, 0.6847, 0.2526], ["O", 0.6838, 0.826, 0.8491], ["O", 0.038, 0.5504, 0.1932], ["P", 0.2165, 0.5396, 0.2767], ["O", 0.7353, 0.8079, 0.7647], ["O", 0.8461, 0.5028, 0.7673], ["O", 0.0088, 0.9287, 0.4108], ["P", 0.7353, 0.6171, 0.4709], ["P", 0.7792, 0.0093, 0.4214], ["O", 0.2098, 0.6764, 0.259], ["O", 0.413, 0.9894, 0.286], ["O", 0.1331, 0.5782, 0.395], ["O", 0.9378, 0.7857, 0.7288], ["P", 0.0042, 0.2941, 0.6319], ["O", 0.3332, 0.8433, 0.8353], ["O", 0.3983, 0.0423, 0.2042], ["O", 0.1576, 0.8661, 0.4654], ["O", 0.6951, 0.6944, 0.6898], ["O", 0.1755, 0.8154, 0.1974], ["O", 0.4084, 0.3069, 0.3885], ["O", 0.0559, 0.4053, 0.9092], ["O", 0.9496, 0.3665, 0.6054], ["O", 0.7058, 0.0852, 0.3966], ["O", 0.3072, 0.5227, 0.237], ["O", 0.8689, 0.3314, 0.4657], ["O", 0.3027, 0.3666, 0.7515], ["O", 0.5287, 0.4545, 0.7152], ["O", 0.9024, 0.7268, 0.9076], ["P", 0.4448, 0.9862, 0.8122], ["O", 0.9287, 0.9847, 0.8137], ["O", 0.536, 0.6402, 0.3597], ["O", 0.896, 0.1299, 0.6399], ["O", 0.9278, 0.0942, 0.397], ["O", 0.9832, 0.7022, 0.402], ["O", 0.234, 0.6009, 0.6661], ["O", 0.3571, 0.1753, 0.8918], ["O", 0.1924, 0.6609, 0.8946], ["O", 0.5371, 0.8529, 0.3227], ["P", 0.5721, 0.0988, 0.4101], ["O", 0.5389, 0.6548, 0.2759], ["O", 0.1372, 0.1679, 0.4536], ["P", 0.3775, 0.3156, 0.7162], ["P", 0.4691, 0.6327, 0.2266], ["P", 0.2317, 0.3423, 0.801], ["O", 0.8567, 0.9533, 0.6982], ["P", 0.8644, 0.4388, 0.8126], ["P", 0.7864, 0.8363, 0.8161], ["P", 0.961, 0.1376, 0.8266], ["O", 0.0593, 0.2268, 0.7869], ["O", 0.4885, 0.7042, 0.4407], ["P", 0.7899, 0.3777, 0.4387], ["P", 0.0691, 0.0953, 0.4121], ["O", 0.8098, 0.1221, 0.8196], ["O", 0.4976, 0.9728, 0.7685], ["O", 0.9872, 0.4244, 0.8201], ["O", 0.3395, 0.1424, 0.3198], ["O", 0.5695, 0.0546, 0.8515], ["O", 0.6523, 0.6045, 0.5105], ["O", 0.8832, 0.8965, 0.615], ["P", 0.8871, 0.6041, 0.2953], ["P", 0.9212, 0.6942, 0.8608], ["O", 0.2516, 0.2093, 0.8195], ["P", 0.3109, 0.2539, 0.3492], ["P", 0.3688, 0.0229, 0.3347], ["P", 0.2157, 0.2143, 0.6309], ["P", 0.1283, 0.5095, 0.7], ["O", 0.774, 0.2934, 0.7144], ["P", 0.8205, 0.807, 0.7196], ["O", 0.4838, 0.7618, 0.206], ["O", 0.9937, 0.536, 0.6972], ["P", 0.2144, 0.7939, 0.8746], ["O", 0.6772, 0.6316, 0.4216], ["O", 0.5935, 0.2224, 0.257], ["O", 0.8025, 0.4418, 0.2805], ["O", 0.759, 0.4887, 0.4615], ["O", 0.1506, 0.1439, 0.365], ["P", 0.9291, 0.0075, 0.6484], ["O", 0.8462, 0.5301, 0.8513], ["O", 0.0522, 0.3454, 0.6832], ["O", 0.9989, 0.6043, 0.3285], ["O", 0.8593, 0.4494, 0.3903], ["O", 0.0921, 0.091, 0.6613], ["O", 0.6631, 0.4446, 0.2113], ["O", 0.6041, 0.015, 0.2323], ["H", 0.5752, 0.5057, 0.208], ["H", 0.9032, 0.4046, 0.2017], ["H", 0.5615, 0.9133, 0.2221], ["H", 0.2696, 0.909, 0.2037], ["H", 0.1118, 0.5095, 0.8979], ["H", 0.9528, 0.3632, 0.9051], ["H", 0.0714, 0.3354, 0.8915], ["H", 0.3061, 0.0697, 0.8976]]}, "definitions": "The barrier for holes is the channel's valence edge less the insulator's, and that for electrons is the insulator's conduction edge less the channel's. By our own rule, the glass's valence edge passes over one filled level for every 20 anions, which in oxides usually puts it 0.2 to 0.7 eV under the highest, and with nitrogen can put it further. Its conduction edge passes over up to as many empty levels that are spread over fewer than ten atoms.", "run_times": ["r²SCAN and HSE06 on the channel in our DFT code, 2 runs (3 to 12 atoms): 8 to 30 s each on 16 vCPUs (AMD EPYC, Intel Xeon).", "melt, quench and vibrations of the glass with PET-MAD, 6 runs (112 atoms): 2,227 to 4,585 s each on 4 vCPUs (AMD EPYC).", "r²SCAN relaxation of the glass in our DFT code, 6 runs (112 atoms): 419 to 1,302 s each on 16 vCPUs (AMD EPYC, Intel Xeon).", "levels of the glass in our DFT code, once with HSE06 and twice with dielectric-dependent PBE0, 6 runs (112 atoms): 231 to 445 s each on 16 vCPUs (AMD EPYC, Intel Xeon).", "melt and quench of the film with PET-MAD, 16 runs (131 atoms): 1,345 to 3,833 s each on 4 vCPUs (AMD EPYC, Intel Xeon).", "relaxation of the sheet on the film with PET-MAD and D3, 16 runs (167 atoms): 310 to 836 s each on 4 vCPUs (AMD EPYC, Intel Xeon).", "r²SCAN+rVV10 relaxation of the stack in our DFT code, 16 runs (167 atoms): 58 to 275 s each on 16 vCPUs (AMD EPYC, Intel Xeon)."]}